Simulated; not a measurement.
{"formula": "KGeH3", "space_group": "P2_1/m", "property": "point defect", "of": {"defect": "Ba on K's site"}, "method": {"name": "r²SCAN supercell at one k-point, searched from several starting structures in PBEsol, corrected for its size, and set against HSE06's band edges", "program": "VASP 6.6.1, with our DFT code for the band edges and the permittivity, and pydefect 0.10.1 for the correction"}, "notes": ["Charges from +1 to −1 were calculated, in a supercell of 60 atoms whose images lie 10.7 Å apart. There, at one mean-value k-point, away from Γ, VASP relaxed eleven defect structures with PBEsol, and then, with r²SCAN, the best at each charge that the defect held. A relaxation stops, often at its first step in the second functional, once it is predicted to gain under 4 meV more in the first or 8 meV in the second, and that gain is counted. One that runs out of steps may have up to 50 meV left. The size correction (after Kumagai and Oba) uses a static permittivity of 5.8 to 7.5 by axis.", "Only the nearest neighbours are listed, so longer bonds may be left out.", "The remaining notes are on the crystal's structure and ground state.", "The gap in r²SCAN is typically 20 to 30% too narrow, by our tests."], "caution": "Some of these results are doubtful; see the notes after them.", "structure": {"cell": {"a": 4.789, "b": 5.369, "c": 6.956, "beta": 110.13}, "sites": [["K", "2e", 0.1412, 0.25, 0.2529], ["Ge", "2e", 0.3817, 0.25, 0.8195], ["H", "2e", 0.7221, 0.25, 0.8363], ["H", "4f", 0.3018, 0.0346, 0.649]], "relaxed_in": "r²SCAN", "starting_structure": "a calculated one, made by putting other elements into a structure from the Materials Project or the Crystallography Open Database and relaxing it with the learned potential PET-OMat"}, "values": {"stable_charges": null, "transition_levels": null, "formation_energy_with_fermi_level_at_valence_band_top_eV": null, "formation_energy_with_fermi_level_in_mid_gap_eV": null}, "ground_state": {"method": "r²SCAN", "program": "our DFT code", "energy_above_hull_meV_per_atom": 0, "magnetic_order": "none"}, "notes_on_the_results": {"notes": ["The band edges are HSE06's, by our DFT code, 3.1 eV apart. Aligned by the mean electrostatic potential, HSE06's valence-band top lies 0.22 eV below r²SCAN's, and its conduction-band bottom 0.28 eV above r²SCAN's, whose gap is 2.61 eV with the supercell's settings. Unless it is said below, a deep level stays put while those edges move, so its depth changes by that edge's shift.", "The defect's levels aren't settled, since at a charge of −1 the whole cell rearranged. Started from the same rearrangement, the perfect supercell gains nothing that matters in PBEsol, so the rearrangement is the defect's own, and reaches too far for this cell.", "The study goes on without counting those runs of the defect, so none of the numbers below is settled. That leaves no calculated state at a charge of −1, though one there may be stable. It may lie far lower, so any formation energy below may be far too high, and any charge beyond those that were calculated is a guess. As the Fermi level rises through the gap, the defect's charge goes from +1 to 0. (+1/0) lies 2.67 eV above the valence-band top and 0.44 eV below the conduction-band bottom. At a charge of 0 the electron has a wide orbital made of the band's own states, so that electron's energy is counted from the conduction-band bottom, and moves with it from r²SCAN to HSE06.", "At a charge of +1, it has 9 H at 2.80 to 2.87 Å, where K had 9 H at 2.84 to 2.94 Å. At a charge of 0, with one unpaired electron, it has 9 H at 2.79 to 2.93 Å, where K had 9 H at 2.84 to 2.94 Å.", "Formation energy, not settled: 0.39 eV with the Fermi level in mid-gap (−1.17 eV at the valence-band top and 1.50 eV at the conduction-band bottom), with chemical potentials, counted from the elements at 0 K, of −1.72 eV for Ba and −0.50 eV for K, in equilibrium with solid BaGeH₂ from our own calculations and solid KGeH (structure by analogy). By these energies the crystal can't form from H₂ at 1000 K and 1 bar (−0.71 eV for H), so the growth that needs the least of that gas is taken, whether or not it is the best. Where the energy is below zero, the defect would form until it had moved the Fermi level.", "At a charge of 0 the defect can capture a hole from the valence-band top, which frees 2.67 eV. Its luminescence isn't settled, since its levels aren't, so these numbers are only for information. The atoms then move, by 1.8 amu^½ Å in mass-weighted distance, and give 0.29 eV to phonons, so the emission peaks at 2.38 eV. Of that relaxation, 0.21 eV is the correction for the cell's size, mostly for the ions' polarisation beyond it. The motion and its forces are only those within the cell. They relax too little within the cell for the phonons' energy to be told from noise, but by a classical estimate the band is 0.29 eV wide at half its height at 300 K. As it came, that energy is 88 meV, for a Huang–Rhys factor of 3.3, which is only for information. The two states' parabolas cross 4.9 eV up, which is the classical barrier to capture without light. Any error in HSE06's gap passes into these energies.", "At a charge of −1 the extra electrons spread widely from each of the search's usual starting structures that settled in PBEsol, whose conduction band lies too low. So four distorted starting structures were relaxed again at a k-point where that band lies 0.52 eV higher. The lowest structure that kept those electrons localised was relaxed in r²SCAN at the usual k-point, but gave no such state there. A DX centre isn't ruled out.", "These further numbers aren't settled. A state at a charge of −1 isn't counted, since the whole cell rearranged. If it is counted, then by r²SCAN's own states, at +1, 0 and −1, (+1/−1) lies 0.52 eV below the conduction-band bottom.", "Another form of this crystal is 3 meV per atom lower, so this one may be unstable to a distortion that this supercell can't hold."], "on_the_method": {"known_error": "Twenty donors' levels were 0.15 eV from measured ones on average, but the seven deeper than 0.1 eV were 0.4 off and the worst 1.4; formation energies were 0.5 eV off for Schottky and Frenkel pairs, nearly all in halides, and a like calculation of neutral oxygen vacancies was 0.8 eV off."}}, "run_times": {"this_property": ["Our DFT code, r²SCAN single point, 2 runs (10 atoms): 7 s (60 k-points) and 13 s (216 k-points) on 4 vCPUs (Intel Xeon).", "Our DFT code, HSE06 single point (10 atoms, 60 k-points): 35 s on 16 vCPUs (Intel Xeon).", "Our DFT code, r²SCAN single point with band energies (10 atoms, 126 k-points, bands at 4 k-points): 11 s on 4 vCPUs (Intel Xeon).", "Our DFT code, r²SCAN DFPT Γ-point phonons, permittivity and Born charges with their ground state (10 atoms, 90 k-points, further k-points of its own for the field's response): 31 s on 16 vCPUs (Intel Xeon).", "pydefect, finite-size charge corrections, 13 runs: 2 s each on 4 vCPUs (Intel Xeon), summing to 26 s.", "Its runs, timed or not, include those on the perfect crystal, and any on an element, but not those behind its hull of competing phases."]}}